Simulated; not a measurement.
{"formula": "Zr2Au", "space_group": "C2/m", "property": "optical response and colour of a metal", "method": {"name": "r²SCAN", "program": "dft", "known_error": "In our tests on 21 metals, its reflectance near 633 nm missed the measured one by 4 percentage points in the median, but by 19 to 28 in copper, TiN and AuAl₂, and in an earlier test by 38 in VN."}, "notes": ["The spectrum is that of independent particles, without local fields or spin–orbit coupling. The free electrons' damping isn't calculated, but taken as 0.1 eV. The transitions between bands are smeared by 0.1 eV, and their lifetimes, which would smooth peaks and dips, are left out.", "A reflectance is a flat surface's at normal incidence, and the colour is that of its mirror reflection in daylight. They and ε are means over polarisations. The film is free-standing and has that mean ε, and the sunlight is AM1.5G. The sphere is far smaller than the wavelength, and a value for a range is a mean over photon energy.", "r²SCAN puts the filled d bands of Au too high, so any transitions from them begin too low, in a true metal by some tenths of an eV.", "The lowest plasmon is taken as the first energy at which ε₁ rises through zero with an ε₂ under 2, or under 5 if that zero is sharp. The strongest peak of energy loss can lie far higher. Over 8 eV ε₁ often grazes zero, so the plasmon can be many eV wide, and another zero could have counted. Its energy hasn't been tested against measurement."], "structure": {"cell": {"a": 11.86, "b": 3.274, "c": 6.718, "beta": 104.63}, "sites": [["Zr", "4i", 0.1508, 0, 0.0641], ["Zr", "4i", 0.1677, 0, 0.5996], ["Au", "4i", 0.4827, 0, 0.7171]], "relaxed_in": "r²SCAN", "starting_structure": "a calculated one from the Alexandria database"}, "values": {"unscreened_plasma_energy_of_free_electrons_eV": 3.19, "least_unscreened_plasma_energy_over_polarisations_eV": 2.95, "polarisation_of_plasmon_and_onset": "in the direction in which the crystal conducts best", "lowest_plasmon_eV": 14.35, "interband_onset_eV": null, "reflectance_percent": {"450 nm": 59, "550 nm": 57, "633 nm": 57, "650 nm": 57}, "permittivity_at_633_nm": {"ε1": 1.3, "ε2": 25}, "interband_ε2": {"0.5 eV": 62, "0.75 eV": 50, "1 eV": 38, "1.25 eV": 36, "1.5 eV": 31, "2 eV": 25, "3 eV": 15, "5 eV": 7.4}, "colour_CIELAB": {"L*": 80, "a*": 0, "b*": -1, "C*": 1}, "sunlight_absorbed_by_an_opaque_piece_percent": 40, "daylight_through_a_10_nm_film_percent": 18, "width_of_hyperbolic_range_eV": 0.0, "absorption_of_a_small_sphere_in_water_um2_per_um3": {"400 to 700 nm": 13, "700 to 1350 nm": 4.2}, "mean_interband_ε2_from_800_to_2500_nm": 42}, "ground_state": {"method": "r²SCAN", "program": "dft", "energy_above_hull_meV_per_atom": 0, "magnetic_order": "none"}, "notes_on_the_results": {"notes": ["The free electrons' plasma energy is 3.19 eV (3.4 along c, 3.2 along b and 3.0 perpendicular to the bc plane). The plasmon is given for light polarised in the direction in which the crystal conducts best. That polarisation's ε₁ first rises through zero at 0.52 eV, but with an ε₂ of 50 that is too damped to count as a plasmon. The lowest zero that is sharp, or has little loss, is the plasmon at 14.35 eV.", "For light polarised in the direction in which the crystal conducts best, the ε₂ of the transitions between bands is already over 1 at 0.3 eV, the lowest energy that is looked at, so no onset is given. A clear window, in which it stays under 1 just above the plasmon, is looked for only where the plasmon lies under 5 eV.", "At 633 nm, by axis, ε is −2.0 + 21i at 25° from a, 0.46 + 27i at 10° from c and 5.5 + 28i along b.", "The absorption of a small sphere of it in water has no strong, clear peak between 0.5 and 5 eV, but rises to 66 μm² per μm³ by 5 eV. The sphere's plasmon needs ε₁ near −3.5 and a small ε₂.", "From 0.43 eV to 2.26 eV, ε₁ is negative for one polarisation and positive for another, and that is the widest of several such stretches. But to count as hyperbolic it has to be larger in size than ε₂ in both, and no such range is 0.05 eV wide. Within that stretch it comes nearest at 1.64 eV, where ε is −9.4 + 24i perpendicular to the bc plane and 8.3 + 28i along b."]}, "run_times": {"this_property": ["r²SCAN single point with independent-particle optics (6 atoms, 540 k-points, 270-point k-mesh for the optics, 101 bands, k·p interpolation between the k-points): 1.7 min on 4 vCPUs (AMD EPYC)."]}}